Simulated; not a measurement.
{"formula": "BaSiTeO6", "space_group": "P-31c", "property": "relaxed structure and formation energy", "method": {"name": "r²SCAN", "program": "dft", "known_error": "On oxides and halides in our tests, it missed measured formation enthalpies by 0.07 eV per atom and volumes by 1% on average. Its competing phases and elements may have used one too. Put on one zero, their energies agreed within 0.13 meV per atom in nine of ten, but about one magnetic run in fifty ended in another state."}, "notes": ["A learned potential took the relaxation's first steps, and DFT finished it. No distortion of lower symmetry was looked for, except any that an order of spins or orbitals brings, so the crystal may be unstable against one.", "The values with spin–orbit coupling rest on a further run, with no atom moved. All the others leave it out.", "The hull is built from a list of measured and predicted phases of these elements, in the same method. Most of those were relaxed by a learned potential and then loosely by DFT, which in a few left the potential's cell as it was.", "Our list of phases has no other structure of this formula, so none was compared.", "The gap in r²SCAN is typically 20 to 30% too narrow, by our tests."], "structure": {"cell": {"a": 4.981, "c": 11.694}, "sites": [["Ba", "2b", 0, 0, 0], ["Si", "2c", "1/3", "2/3", 0.25], ["Te", "2d", "2/3", "1/3", 0.25], ["O", "12i", 0.0186, 0.3964, 0.1603]], "relaxed_in": "r²SCAN", "before_relaxation": {"source": "a calculated one from the Alexandria database", "space_group": "P-31c", "cell": {"a": 5.046, "c": 11.789}, "sites": [["Ba", "2b", 0, 0, 0], ["Si", "2c", "1/3", "2/3", 0.25], ["Te", "2d", "2/3", "1/3", 0.25], ["O", "12i", 0.0196, 0.3988, 0.1594]]}}, "values": {"formation_energy_eV_per_atom": -2.288, "energy_above_hull_meV_per_atom": 18, "cohesive_energy_eV_per_atom": 5.18, "band_gap_eV": 4.21, "gap_is_direct": false, "least_direct_gap_eV": 4.38, "density_g_per_cm3": 5.14, "volume_Å3_per_atom": 13.96, "magnetic_order": "none", "formation_energy_with_spin_orbit_eV_per_atom": -2.281, "band_gap_with_spin_orbit_eV": 4.22, "least_direct_gap_with_spin_orbit_eV": 4.38, "dimensions_of_bonding": 3, "is_polar": false, "nearest_neighbours_Å": {"Si–O": 1.81, "Te–O": 1.93, "Ba–O": 2.69}, "neighbours": {"Ba": "6 O at 2.69 Å [BaO₆ octahedron, angles 77 to 103°; 6 more O at 3.58 Å]", "Si": "6 O at 1.81 Å [SiO₆ octahedron, angles 82 to 100°]", "Te": "6 O at 1.93 Å [TeO₆ octahedron, angles 76 to 100°]", "O": "1 Si at 1.81 Å, 1 Te at 1.93 Å (Si–O–Te 101°) and 1 Ba at 2.69 Å"}, "lowest_mixture_of_other_formulas": [{"formula": "BaTeO4", "space_group": "Pbcn", "share_of_atoms": 0.667, "formation_energy_eV_per_atom": -1.948, "structure_is_from": "the Materials Project"}, {"formula": "SiO2", "space_group": "P3_221", "share_of_atoms": 0.333, "formation_energy_eV_per_atom": -3.021, "structure_is_from": "the Materials Project"}], "energy_above_that_mixture_meV_per_atom": 18}, "notes_on_the_results": {"notes": ["Through its 6 O, Ba shares corners with 6 Si and 6 Te. Through its 6 O, Si shares edges with 3 Te, and corners with 6 Ba. Through its 6 O, Te shares edges with 3 Si, and corners with 6 Ba.", "The formation energy is relative to bcc Ba, diamond Si, trigonal Te and O₂ molecules.", "No moments survive from a start with parallel spins.", "The band gap is indirect, from a point near k = (0.3, −0.13, 0.06) to Γ. The least direct gap lies at Γ. Here k is in the reciprocal axes of the conventional cell."]}, "run_times": {"relaxation_and_ground_state": ["The learned potential PET-MAD, first guess at the structure, which DFT may not use (18 atoms): 18 s on 4 vCPUs (AMD EPYC).", "r²SCAN single point, 3 runs (18 atoms): from 9 s (32 k-points) to 21 s (256 k-points) on 4 vCPUs (AMD EPYC), summing to 45 s.", "r²SCAN relaxation (18 atoms, 48 k-points, 6 steps): 15 s on 4 vCPUs (AMD EPYC).", "r²SCAN single point with band energies (18 atoms, 48 k-points, bands at 55 k-points): 9 s on 16 vCPUs (AMD EPYC).", "r²SCAN single point with band energies (18 atoms, 48 k-points, bands at 15 k-points): 13 s on 4 vCPUs (AMD EPYC).", "r²SCAN+SOC single point with band energies (18 atoms, 32 k-points, bands at 11 k-points): 10 s on 16 vCPUs (AMD EPYC).", "Together these used 11 vCPU-minutes."]}}